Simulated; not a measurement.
{"formula": "LiMnSb", "space_group": "P4/nmm", "property": "lattice thermal conductivity", "of": {"temperature_K": 600}, "method": {"name": "the phonons' Boltzmann equation with three-phonon, four-phonon and isotope scattering but none by spins, and wave-like tunnelling between branches, on forces from r²SCAN", "program": "The DFT code, phono3py 4.13 and FourPhonon 1.3, with our own scripts for the force constants", "known_error": "In our tests near 300 K, some in PBEsol, crystals that were too anharmonic for this method or had imaginary modes came out at 0.3 to 4 times the measured value."}, "notes": ["The crystal is taken as perfectly ordered, and any mixing of its elements on one kind of site, as in a solid solution, would usually lower the conductivity, and greatly if their masses differ widely.", "The forces are those of the antiferromagnetic state that was calculated, at 0 K. Heat that the spins carry is left out, and so is their scattering of phonons. That scattering would lower the lattice's part, above all where the spins are disordered. In our test at 300 K, MnF₂, MnO and MnTe, and NiO and Fe₂O₃ with a U, came out at 0.7 to 1.4 times their measured conductivities, but Cr₂O₃ at 3.4 times.", "Wavevectors q are in the reciprocal axes of the conventional cell.", "The values leave out spin–orbit coupling.", "The remaining notes are on the crystal's structure and ground state.", "r²SCAN can choose the wrong magnetic order, or give one to a crystal that really has none."], "caution": "Some of these results are doubtful; see the notes after them.", "structure": {"origin_choice": 2, "cell": {"a": 4.522, "c": 6.615}, "sites": [["Li", "2a", 0.75, 0.25, 0], ["Mn", "2b", 0.75, 0.25, 0.5], ["Sb", "2c", 0.25, 0.25, 0.2597]], "relaxed_in": "r²SCAN", "starting_structure": "a calculated one from the Materials Project"}, "values": {"conductivity_W_per_m_K": null}, "ground_state": {"method": "r²SCAN", "program": "dft", "energy_above_hull_meV_per_atom": 20, "magnetic_order": "antiferromagnetic"}, "notes_on_the_results": {"notes": ["The conductivity isn't settled, since in displacements as large as thermal motion's at 600 K the cubic forces are 35.3% of the harmonic ones, and we trust force constants of the lattice at rest only up to 30%. Its phonons' widths are on average 3.4% of their frequencies. The fitted force constants give no imaginary phonon.", "The solution itself came to 3.05 W/(m K), as a mean over directions. That and the figures below may be far off, and count as no values. In our tests, crystals that were too anharmonic mostly came out at 0.4 to 0.9 times their measured conductivities, but CuI at 4 times. The force constants were fitted to the forces in 54 randomly displaced supercells, with Born charges found by perturbation theory with PBEsol+U, on the crystal as relaxed in that, with a U of 3.9 eV on Mn.", "By direction, the solution came to 3.44 W/(m K) in the plane of a and b, and 2.28 along c.", "The heat capacity is 1.80 MJ/(m³ K). In displacements as large as classical thermal motion's, the cubic forces are 35% of the harmonic ones. The strongest bonds set that figure, which says little of a loosely held atom. Over all the modes, most of which carry little heat, the phonons' widths are on average 3.4% of their frequencies, and would be 1.8% without four-phonon scattering. Four-phonon collisions make 19% of the scattering of those that carry the heat.", "Half of the heat is carried by phonons below 43 cm⁻¹, and nine tenths below 96, in a spectrum that reaches 348. Half is carried by free paths of over 29 nm, in modes that hold 1.0% of the heat capacity. Half is carried by phonons that are faster than 2.0 km/s, and half by those that live longer than 12 ps. These medians follow whichever modes still carry the heat, so more scattering can raise them.", "By frequency, in steps of 20 cm⁻¹ from zero, the shares of the heat are 15, 30, 24, 17, 4, 3, 0, 1 and 1%, with 4% above 180. By branch, counted from the lowest at each wavevector, the first 6 carry 25, 25, 32, 6, 6 and 1%, and the other 12 together 6%.", "These are the 8 modes with the largest shares of the heat on this mesh of 2,025 wavevectors, each with its number of equivalent wavevectors, its frequency, speed and lifetime, and their joint share: branch 3 at q = (1/15, 0, 0), ×4, 20 cm⁻¹, 4.0 km/s, 91 ps, 5.1%; branch 3 at q = (0, 0, 1/9), ×2, 21 cm⁻¹, 3.6 km/s, 140 ps, 3.7%; branch 2 at q = (1/15, 0, 1/9), ×8, 17 cm⁻¹, 2.2 km/s, 100 ps, 3.2%; branch 3 at q = (1/15, 0, 1/9), ×8, 29 cm⁻¹, 3.8 km/s, 23 ps, 2.2%; branch 1 at q = (1/15, 0, 0), ×4, 10 cm⁻¹, 2.0 km/s, 140 ps, 2.0%; branch 3 at q = (1/15, 1/15, 0), ×4, 26 cm⁻¹, 3.6 km/s, 46 ps, 1.8%; branch 1 at q = (1/15, 1/15, 1/9), ×8, 19 cm⁻¹, 2.0 km/s, 76 ps, 1.8%; branch 2 at q = (1/15, 0, 0), ×4, 12 cm⁻¹, 2.5 km/s, 84 ps, 1.8%. The modes nearest Γ also stand for the longer waves that the mesh misses, so their shares, and those of the lowest frequencies, depend on the mesh. The four-phonon rates are sampled at random, so the lifetime and share of a mode that is scattered mostly that way can be far off.", "It would be 27% higher without four-phonon scattering, 1% higher with one isotope of each element, and 1% lower by relaxation times, which treat every collision as resisting the flow. Tunnelling between modes gives 3% of it, or 0.09 W/(m K), which is left out of the shares of the heat above. Our own correction for the longest sound waves, which phono3py's mesh samples poorly, gives 11% of the conductivity. In grains of 100 nm, whose walls scatter every phonon, it is 2.07 W/(m K), or 68% as much. That includes 0.09 W/(m K) of tunnelling, which was calculated again with the walls' scattering added to the modes' widths. Of the heat in those grains, tunnelling aside, half is carried below 56 cm⁻¹ and nine tenths below 119, and the lowest three branches carry 73%. With tunnelling, the conductivity within such a grain is 2.45 W/(m K) along a, 2.45 along b and 1.31 along c.", "By the fitted force constants, the lowest optical mode at Γ is 74 cm⁻¹, moving the atoms mostly perpendicular to c, with 72% of its kinetic energy on Sb and 26% on Mn; and the lowest mode of the waves that double the cell, at Z, is 45 cm⁻¹, moving the atoms mostly perpendicular to c, with 64% of its kinetic energy on Sb and 35% on Mn. A mode can be low because its atoms are heavy, so these shares needn't show which atom is held most loosely.", "A separate calculation of its harmonic spectrum, by frozen waves, found no imaginary mode at its own wavevectors.", "The remaining notes are on the crystal's structure and ground state.", "The crystal lies 20 meV per atom above another structure of this formula, one from our own calculations in space group P4/nmm too but with its atoms arranged differently.", "Without a U, the gap in r²SCAN of a compound with moments on an open d shell can be several times too narrow."]}, "run_times": {"this_property": ["Drawing of randomly displaced supercells: 1 s on 4 vCPUs (AMD EPYC).", "r²SCAN single point, 58 runs (spin-polarised): from 16 s (36 atoms, 12 k-points) to 75 s (60 atoms, 18 k-points) on 16 vCPUs, summing to 28 min.", "PBEsol+U single point, 2 runs (12 atoms, spin-polarised): 8 s (32 k-points) and 11 s (128 k-points) on 4 vCPUs (AMD EPYC).", "PBEsol+U relaxation (12 atoms, 100 k-points, spin-polarised, 7 steps): 8 s on 16 vCPUs (Intel Xeon).", "PBEsol+U single point with band energies (12 atoms, 128 k-points, bands at 66 k-points, spin-polarised): 13 s on 16 vCPUs (AMD EPYC).", "PBEsol+U single point with band energies (12 atoms, 128 k-points, bands at 6 k-points, spin-polarised): 12 s on 4 vCPUs (AMD EPYC).", "PBEsol+U DFPT permittivity and Born charges with their ground state (12 atoms, 100 k-points, further k-points of its own for the field's response, spin-polarised): 52 s on 16 vCPUs (AMD EPYC).", "phono3py and FourPhonon, phonon Boltzmann transport with three-phonon scattering and randomly sampled four-phonon processes, after a fit of force constants to given forces (6 atoms, 2,025 three-phonon q-points): 4.3 min on 16 vCPUs (AMD EPYC).", "Together these used 8.9 vCPU-hours."]}}